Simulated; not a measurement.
{"series": "Ions by the loss of OMe from MO(OMe)2, in the gas", "what_changes": "the central atom, M", "about": "These values are gathered from the members' own records, and the series may have further members that aren't given here. A pair of members is compared in the methods that have both. The methods disagree on it if two put it in opposite orders, each by more than any stated margin, and it's otherwise too close to tell if one is within that margin. Signs are counted likewise. A percentage is null where the mean size is within the margin. Agreement between methods doesn't show that they're right.", "quantities": [{"quantity": "the threshold at 0 K of dissociative attachment, with the electron on what is lost, in eV", "methods_and_checks": ["A threshold is the least energy that an electron has to bring for the parts at rest, with no barrier or resonance calculated, and a negative one means that the step gives out energy. Single points in PySCF, in a triple-zeta basis with diffuse functions (quadruple zeta for CCSD(T)), on ωB97X-D3(BJ) structures, with a shared spin–orbit shift and, unless the value is vertical, zero-point energy. A member may never have been made. Each ion has the lowest form that any start reached. Other isomers weren't searched for, and may lie lower. Thresholds of attachment aren't checked against measurements."], "members": [{"member": "e⁻ + VO(OMe)2 → VO(OMe) + OCH3⁻", "note": "ωB97M-V is 0.49 eV from CCSD(T) for this value, so the main value is unsure.", "ωB97M-V": 2.63, "PBE0-D3(BJ)": 2.73, "r²SCAN-D4": 3.23, "B2GP-PLYP-D3(BJ)": 3.03, "CCSD(T)": 3.12}, {"member": "e⁻ + NbO(OMe)2 → NbO(OMe) + OCH3⁻", "ωB97M-V": 3.38, "PBE0-D3(BJ)": 3.32, "r²SCAN-D4": 3.33, "B2GP-PLYP-D3(BJ)": 3.49, "CCSD(T)": 3.49}, {"member": "e⁻ + TaO(OMe)2 → TaO(OMe) + OCH3⁻", "note": "In ωB97M-V, TaO(OMe) is a mixture of spins (⟨S²⟩ is 0.18, against 0.00 for a pure singlet), and no energy is corrected for that.", "ωB97M-V": 3.49, "PBE0-D3(BJ)": 3.55, "r²SCAN-D4": 3.6, "B2GP-PLYP-D3(BJ)": 3.65, "CCSD(T)": 3.42}, {"member": "e⁻ + MoO(OMe)2 → MoO(OMe) + OCH3⁻", "note": "The methods disagree on the spin of MoO(OMe)2: the triplet is lower in PBE0-D3(BJ) and r²SCAN-D4, by up to 0.10 eV. The relaxed MoO(OMe)2 is taken as the singlet in every method.", "ωB97M-V": 2.42, "PBE0-D3(BJ)": 2.19, "r²SCAN-D4": 2.22, "B2GP-PLYP-D3(BJ)": 2.53, "CCSD(T)": 2.46}, {"member": "e⁻ + WO(OMe)2 → WO(OMe) + OCH3⁻", "ωB97M-V": 3.45, "PBE0-D3(BJ)": 3.24, "r²SCAN-D4": 3.29, "B2GP-PLYP-D3(BJ)": 3.6, "CCSD(T)": 3.43}, {"member": "e⁻ + PO(OMe)2 → PO(OMe) + OCH3⁻", "ωB97M-V": 0.25, "PBE0-D3(BJ)": 0.51, "r²SCAN-D4": 0.56, "B2GP-PLYP-D3(BJ)": 0.37, "CCSD(T)": 0.32}], "agreement": {"margin": 0.05, "all methods": {"on_each_member's_sign": {"agree": 6, "disagree": 0}, "on_each_pair's_order": {"agree": 12, "disagree": 2, "too_close_to_tell": 1}}, "PBE0-D3(BJ) against ωB97M-V": {"on_each_member's_sign": {"agree": 6, "disagree": 0}, "on_each_pair's_order": {"agree": 13, "disagree": 1, "too_close_to_tell": 1}, "mean_difference": -0.0133, "mean_absolute_difference_as_percent_of_the_mean_size": 5.9, "mean_absolute_difference_in_changes_between_members_as_percent_of_their_mean_size": 17.5}, "r²SCAN-D4 against ωB97M-V": {"on_each_member's_sign": {"agree": 6, "disagree": 0}, "on_each_pair's_order": {"agree": 13, "disagree": 0, "too_close_to_tell": 2}, "mean_difference": 0.102, "mean_absolute_difference_as_percent_of_the_mean_size": 9.2, "mean_absolute_difference_in_changes_between_members_as_percent_of_their_mean_size": 27.8}, "B2GP-PLYP-D3(BJ) against ωB97M-V": {"on_each_member's_sign": {"agree": 6, "disagree": 0}, "on_each_pair's_order": {"agree": 14, "disagree": 0, "too_close_to_tell": 1}, "mean_difference": 0.175, "mean_absolute_difference_as_percent_of_the_mean_size": 6.7, "mean_absolute_difference_in_changes_between_members_as_percent_of_their_mean_size": 8.1}, "CCSD(T) against ωB97M-V": {"on_each_member's_sign": {"agree": 6, "disagree": 0}, "on_each_pair's_order": {"agree": 12, "disagree": 2, "too_close_to_tell": 1}, "mean_difference": 0.103, "mean_absolute_difference_as_percent_of_the_mean_size": 5.1, "mean_absolute_difference_in_changes_between_members_as_percent_of_their_mean_size": 16.1}}}, {"quantity": "the threshold at 0 K of dissociative ionisation, in eV", "methods_and_checks": ["A threshold is the least energy that an electron has to bring for the parts at rest, with no barrier or resonance calculated, and a negative one means that the step gives out energy. Single points in PySCF, in a triple-zeta basis with diffuse functions (quadruple zeta for CCSD(T)), on ωB97X-D3(BJ) structures, with a shared spin–orbit shift and, unless the value is vertical, zero-point energy. A member may never have been made. Each ion has the lowest form that any start reached. Other isomers weren't searched for, and may lie lower. The check that follows covers only the members that are marked as within it. On 16 measured thresholds of dissociative ionisation (of halomethanes, three hydrides and three carbonyls), ωB97M-V is off by a mean of 0.25 eV (2.1%), which passes the limit of 3% that was set beforehand, as do its trends."], "members": [{"member": "e⁻ + VO(OMe)2 → VO(OMe)⁺ + OCH3 + 2 e⁻", "ωB97M-V": 11.9, "PBE0-D3(BJ)": 11.83, "r²SCAN-D4": 11.91, "B2GP-PLYP-D3(BJ)": 11.88, "CCSD(T)": 12.11}, {"member": "e⁻ + NbO(OMe)2 → NbO(OMe)⁺ + OCH3 + 2 e⁻", "ωB97M-V": 11.82, "PBE0-D3(BJ)": 11.68, "r²SCAN-D4": 11.65, "B2GP-PLYP-D3(BJ)": 11.81, "CCSD(T)": 11.91}, {"member": "e⁻ + TaO(OMe)2 → TaO(OMe)⁺ + OCH3 + 2 e⁻", "ωB97M-V": 12.31, "PBE0-D3(BJ)": 12.1, "r²SCAN-D4": 12.1, "B2GP-PLYP-D3(BJ)": 12.23, "CCSD(T)": 12.3}, {"member": "e⁻ + MoO(OMe)2 → MoO(OMe)⁺ + OCH3 + 2 e⁻", "note": "The methods disagree on the spin of MoO(OMe)2: the triplet is lower in PBE0-D3(BJ) and r²SCAN-D4, by up to 0.10 eV. The relaxed MoO(OMe)2 is taken as the singlet in every method.", "ωB97M-V": 11.49, "PBE0-D3(BJ)": 11.28, "r²SCAN-D4": 11.36, "B2GP-PLYP-D3(BJ)": 11.59, "CCSD(T)": 11.72}, {"member": "e⁻ + WO(OMe)2 → WO(OMe)⁺ + OCH3 + 2 e⁻", "note": "The singlet of WO(OMe)⁺ lies too close to its triplet to be sure of its spin.", "ωB97M-V": 12.66, "PBE0-D3(BJ)": 12.36, "r²SCAN-D4": 12.31, "B2GP-PLYP-D3(BJ)": 12.65, "CCSD(T)": 12.71}, {"member": "e⁻ + PO(OMe)2 → PO(OMe)⁺ + OCH3 + 2 e⁻", "ωB97M-V": 12.23, "PBE0-D3(BJ)": 12.23, "r²SCAN-D4": 12.12, "B2GP-PLYP-D3(BJ)": 12.28, "CCSD(T)": 12.37}], "agreement": {"margin": 0.05, "all methods": {"on_each_member's_sign": {"agree": 6, "disagree": 0}, "on_each_pair's_order": {"agree": 14, "disagree": 1}}, "PBE0-D3(BJ) against ωB97M-V": {"on_each_member's_sign": {"agree": 6, "disagree": 0}, "on_each_pair's_order": {"agree": 14, "disagree": 1}, "mean_difference": -0.155, "mean_absolute_difference_as_percent_of_the_mean_size": 1.3, "mean_absolute_difference_in_changes_between_members_as_percent_of_their_mean_size": 26.0}, "r²SCAN-D4 against ωB97M-V": {"on_each_member's_sign": {"agree": 6, "disagree": 0}, "on_each_pair's_order": {"agree": 14, "disagree": 0, "too_close_to_tell": 1}, "mean_difference": -0.16, "mean_absolute_difference_as_percent_of_the_mean_size": 1.4, "mean_absolute_difference_in_changes_between_members_as_percent_of_their_mean_size": 28.0}, "B2GP-PLYP-D3(BJ) against ωB97M-V": {"on_each_member's_sign": {"agree": 6, "disagree": 0}, "on_each_pair's_order": {"agree": 14, "disagree": 0, "too_close_to_tell": 1}, "mean_difference": 0.005, "mean_absolute_difference_as_percent_of_the_mean_size": 0.4, "mean_absolute_difference_in_changes_between_members_as_percent_of_their_mean_size": 14.5}, "CCSD(T) against ωB97M-V": {"on_each_member's_sign": {"agree": 6, "disagree": 0}, "on_each_pair's_order": {"agree": 14, "disagree": 1}, "mean_difference": 0.118, "mean_absolute_difference_as_percent_of_the_mean_size": 1.0, "mean_absolute_difference_in_changes_between_members_as_percent_of_their_mean_size": 22.6}}}, {"quantity": "the threshold at 0 K of dissociative attachment, with the electron on what remains, in eV", "methods_and_checks": ["A threshold is the least energy that an electron has to bring for the parts at rest, with no barrier or resonance calculated, and a negative one means that the step gives out energy. Single points in PySCF, in a triple-zeta basis with diffuse functions (quadruple zeta for CCSD(T)), on ωB97X-D3(BJ) structures, with a shared spin–orbit shift and, unless the value is vertical, zero-point energy. A member may never have been made. Each ion has the lowest form that any start reached. Other isomers weren't searched for, and may lie lower. Thresholds of attachment aren't checked against measurements."], "members": [{"member": "e⁻ + VO(OMe)2 → VO(OMe)⁻ + OCH3", "note": "ωB97M-V is 0.46 eV from CCSD(T) for this value, so the main value is unsure. CCSD(T) is unsure, since its triples move it by 0.68 eV for this value.", "ωB97M-V": 2.87, "PBE0-D3(BJ)": 2.75, "r²SCAN-D4": 3.11, "B2GP-PLYP-D3(BJ)": 3.34, "CCSD(T)": 3.33}, {"member": "e⁻ + NbO(OMe)2 → NbO(OMe)⁻ + OCH3", "note": "The doublet of NbO(OMe)⁻ lies too close to its quartet to be sure of its spin.", "ωB97M-V": 3.79, "PBE0-D3(BJ)": 3.61, "r²SCAN-D4": 3.68, "B2GP-PLYP-D3(BJ)": 4.04, "CCSD(T)": 3.95}, {"member": "e⁻ + TaO(OMe)2 → TaO(OMe)⁻ + OCH3", "ωB97M-V": 3.87, "PBE0-D3(BJ)": 3.89, "r²SCAN-D4": 3.95, "B2GP-PLYP-D3(BJ)": 4.08, "CCSD(T)": 3.92}, {"member": "e⁻ + MoO(OMe)2 → MoO(OMe)⁻ + OCH3", "note": "The methods disagree on the spin of MoO(OMe)2: the triplet is lower in PBE0-D3(BJ) and r²SCAN-D4, by up to 0.10 eV. The relaxed MoO(OMe)2 is taken as the singlet in every method.", "ωB97M-V": 2.83, "PBE0-D3(BJ)": 2.78, "r²SCAN-D4": 2.88, "B2GP-PLYP-D3(BJ)": 3.09, "CCSD(T)": 2.98}, {"member": "e⁻ + WO(OMe)2 → WO(OMe)⁻ + OCH3", "note": "The methods disagree on the spin of WO(OMe)⁻: the singlet is lower in r²SCAN-D4, by up to 0.06 eV. The relaxed WO(OMe)⁻ is taken as the triplet in every method.", "ωB97M-V": 3.4, "PBE0-D3(BJ)": 3.41, "r²SCAN-D4": 3.61, "B2GP-PLYP-D3(BJ)": 3.71, "CCSD(T)": 3.54}, {"member": "e⁻ + PO(OMe)2 → PO(OMe)⁻ + OCH3", "ωB97M-V": 1.51, "PBE0-D3(BJ)": 1.5, "r²SCAN-D4": 1.53, "B2GP-PLYP-D3(BJ)": 1.64, "CCSD(T)": 1.64}], "agreement": {"margin": 0.05, "all methods": {"on_each_member's_sign": {"agree": 6, "disagree": 0}, "on_each_pair's_order": {"agree": 13, "disagree": 0, "too_close_to_tell": 2}}, "PBE0-D3(BJ) against ωB97M-V": {"on_each_member's_sign": {"agree": 6, "disagree": 0}, "on_each_pair's_order": {"agree": 14, "disagree": 0, "too_close_to_tell": 1}, "mean_difference": -0.055, "mean_absolute_difference_as_percent_of_the_mean_size": 2.1, "mean_absolute_difference_in_changes_between_members_as_percent_of_their_mean_size": 9.4}, "r²SCAN-D4 against ωB97M-V": {"on_each_member's_sign": {"agree": 6, "disagree": 0}, "on_each_pair's_order": {"agree": 14, "disagree": 0, "too_close_to_tell": 1}, "mean_difference": 0.0817, "mean_absolute_difference_as_percent_of_the_mean_size": 3.9, "mean_absolute_difference_in_changes_between_members_as_percent_of_their_mean_size": 15.5}, "B2GP-PLYP-D3(BJ) against ωB97M-V": {"on_each_member's_sign": {"agree": 6, "disagree": 0}, "on_each_pair's_order": {"agree": 13, "disagree": 0, "too_close_to_tell": 2}, "mean_difference": 0.272, "mean_absolute_difference_as_percent_of_the_mean_size": 8.9, "mean_absolute_difference_in_changes_between_members_as_percent_of_their_mean_size": 13.2}, "CCSD(T) against ωB97M-V": {"on_each_member's_sign": {"agree": 6, "disagree": 0}, "on_each_pair's_order": {"agree": 13, "disagree": 0, "too_close_to_tell": 2}, "mean_difference": 0.182, "mean_absolute_difference_as_percent_of_the_mean_size": 6.0, "mean_absolute_difference_in_changes_between_members_as_percent_of_their_mean_size": 14.1}}}]}